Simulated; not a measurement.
{"formula": "Cr5Ir6Al", "space_group": "Immm", "property": "electric field gradients and quadrupole couplings", "method": {"name": "r²SCAN", "program": "dft", "known_error": "These runs use the DFT code's usual PAW data, as the ground state did."}, "notes": ["The gradients are for atoms at rest. Vzz is the tensor's principal value of largest size. A coupling is the size of eQVzz/h, for the isotope's tabulated quadrupole moment Q (Stone, IAEA, INDC(NDS)-0833, 2021). A site's number counts its element's sites in the structure's order.", "Spin–orbit coupling is left out, which can move the gradients at and beside Ir. In our tests it moved some heavy elements' by next to nothing, and Bi's in Bi₂Se₃ by over half.", "The gradients are those of the magnetic state, whose order, uneven filling of the orbitals or slight distortion can give a site a gradient or an asymmetry that the structure's symmetry forbids. Where it makes a site's atoms differ, the largest is given. An NQR line leaves out the hyperfine field of that order, which would split it.", "The remaining notes are on the crystal's structure and ground state.", "r²SCAN puts the magnetic metals Cr, Fe and Co too low in energy beside many of their compounds, so one that has been made can seem unstable, most of all where that element is among its competing phases.", "r²SCAN can give a metal moments that are too large, or that the real one lacks, and can choose the wrong order.", "r²SCAN's large moments on Cr made several metals' volumes over 5% too large in our tests."], "caution": "Some of these results are doubtful; see the notes after them.", "values": {"sites": {"Cr1": {"Vzz_1e21_V_per_m2": 0.93, "asymmetry": 0.27, "isotope": "53Cr", "quadrupole_coupling_size_MHz": 3.36, "highest_NQR_line_MHz": 1.7}, "Cr2": {"Vzz_1e21_V_per_m2": 0.56, "asymmetry": 0.69, "isotope": "53Cr", "quadrupole_coupling_size_MHz": 2.01, "highest_NQR_line_MHz": 1.09}, "Cr3": {"Vzz_1e21_V_per_m2": -1.56, "asymmetry": 0.22, "isotope": "53Cr", "quadrupole_coupling_size_MHz": 5.67, "highest_NQR_line_MHz": 2.86}, "Ir1": {"Vzz_1e21_V_per_m2": 14.0, "asymmetry": 0.08, "Vzz_axis": "along b", "isotope": "191Ir", "quadrupole_coupling_size_MHz": 275, "highest_NQR_line_MHz": 138}, "Ir2": {"Vzz_1e21_V_per_m2": 15.6, "asymmetry": 0.08, "Vzz_axis": "along b", "isotope": "191Ir", "quadrupole_coupling_size_MHz": 307, "highest_NQR_line_MHz": 154}, "Al": {"Vzz_1e21_V_per_m2": 0.88, "asymmetry": 0.15, "isotope": "27Al", "quadrupole_coupling_size_MHz": 3.12, "highest_NQR_line_MHz": 0.931}}}, "structure": {"cell": {"a": 3.963, "b": 6.985, "c": 11.817}, "sites": [["Cr", "2a", 0, 0, 0], ["Cr", "4i", 0, 0, 0.3171], ["Cr", "4j", 0.5, 0, 0.1539], ["Ir", "4h", 0, 0.2267, 0.5], ["Ir", "8l", 0, 0.2629, 0.1673], ["Al", "2d", 0.5, 0, 0.5]], "relaxed_in": "r²SCAN", "starting_structure": "a calculated one from the Alexandria database"}, "ground_state": {"method": "r²SCAN", "program": "dft", "energy_above_hull_meV_per_atom": 25, "magnetic_order": "antiferromagnetic"}, "notes_on_the_results": {"notes": ["By Löwdin's projections in the DFT code, Ir1's d orbitals hold 8.01 electrons, and dxy + dx²−y² − (dxz + dyz)/2 − dz² is −0.01, with z along the axis of Vzz; Ir2's d orbitals hold 7.99 electrons, and dxy + dx²−y² − (dxz + dyz)/2 − dz² is −0.05, with z along the axis of Vzz. These counts move charge from anions to cations, so they compare only between sites with like neighbours, and to about 0.03 electron. A positive imbalance makes Vzz more positive, but uneven p orbitals, which aren't counted, often outweigh it.", "The gradient at Ir1 and Ir2 is less sure than the known error says.", "At Cr1, Cr2, Cr3 and Al, a coarser mesh of k-points may change the gradient by up to a quarter, or by 0.04 × 10²¹ V/m² where it is small."]}, "run_times": {"this_property": ["r²SCAN single point with electric field gradients (24 atoms, 576 k-points, spin-polarised): 2.0 min on 16 vCPUs (Intel Xeon).", "r²SCAN single point with electric field gradients on a coarser k-mesh as a check (24 atoms, 270 k-points, spin-polarised): 78 s on 16 vCPUs (Intel Xeon).", "r²SCAN single point (24 atoms, 270 k-points, spin-polarised): 2.5 min on 16 vCPUs (Intel Xeon).", "Together these used 93 vCPU-minutes."]}}